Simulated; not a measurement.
{"formula": "Sr3MnSnO7", "space_group": "I4mm", "property": "magnetic ground state among collinear orders", "method": {"name": "r²SCAN+U (U = 1.7 eV on Mn)", "program": "dft", "known_error": "On oxides and halides with a U in our tests, it told rightly whether a magnet has a net moment or is an antiferromagnet in 158 of 184, missed measured ordered moments by 0.3 μB on average, and gave an order to 10 of 11 that really have none. Its competing phases and elements may have used one too. Put on one zero, their energies agreed within 0.13 meV per atom in nine of ten, but about one magnetic run in fifty ended in another state."}, "notes": ["The moments are spins alone, and a site's is that within a sphere whose radius is about 0.4 of its atom's shortest bond.", "A label such as O2 counts that element's sites, in the structure's order.", "The values with spin–orbit coupling rest on a further run, with no atom moved and the spins started along c. All the others leave it out.", "In our tests on oxides, the gap in r²SCAN with a U missed measured ones by 0.5 eV on average, and was about as often too wide as too narrow."], "caution": "Some of these results are doubtful; see the notes after them.", "structure": {"cell": {"a": 3.942, "c": 20.384}, "sites": [["Sr", "2a", 0, 0, 0], ["Sr", "2a", 0, 0, 0.1751], ["Sr", "2a", 0, 0, 0.3698], ["Mn", "2a", 0, 0, 0.5825], ["Sn", "2a", 0, 0, 0.7781], ["O", "2a", 0, 0, 0.4907], ["O", "2a", 0, 0, 0.6758], ["O", "2a", 0, 0, 0.8802], ["O", "4b", 0, 0.5, 0.0842], ["O", "4b", 0, 0.5, 0.277]], "relaxed_in": "r²SCAN+U (U = 1.7 eV on Mn)", "starting_structure": "a calculated one, made by putting other elements into a structure from the Materials Project or the Crystallography Open Database and relaxing it with the learned potential PET-OMat"}, "values": {"magnetic_order": "antiferromagnetic", "kind_of_order_is_decided_in_this_method": true, "net_moment_μB_per_formula_unit": 0.0, "site_moments_μB": {"Mn": [2.58, -2.58], "O2": [0.03, -0.03]}, "with_spin_orbit": {"sizes_of_spin_moments_μB": {"Mn": 2.58}}, "without_it_on_the_same_k_points": {"sizes_of_spin_moments_μB": {"Mn": 2.58}}, "list_of_orders": [{"order": "the ground state's order (spins opposed in all of the Mn–Mn pairs at 3.95 Å and half at 10.56 Å)", "energy_meV_per_magnetic_atom": -16.1}, {"order": "spins opposed in half of the Mn–Mn pairs at 3.95 Å and half at 10.56 Å", "energy_meV_per_magnetic_atom": -7.8}, {"order": "parallel spins", "energy_meV_per_magnetic_atom": 0}, {"order": "spins opposed in none of the Mn–Mn pairs at 3.95 Å and all at 10.56 Å", "energy_meV_per_magnetic_atom": 0.3}]}, "ground_state": {"method": "r²SCAN+U", "program": "dft", "energy_above_hull_meV_per_atom": 47}, "notes_on_the_results": {"notes": ["By their coarse meshes of k-points, the list's energies can be several meV off.", "Spins are opposed in all of the Mn–Mn pairs at 3.94 Å and in none at 5.58 Å. The spins form alternating (110) layers, 2.8 Å apart. The pairs that O bridges at over 140° are Mn–O–Mn at 3.94 Å (178°), all opposed.", "This is the lowest state found from nine collinear starts. The list's distances and energies, per Mn, are from rougher runs with fewer k-points, on the structure relaxed from parallel spins. With the two compared states relaxed and with the full k-points, this state lies 17.2 meV per Mn below parallel spins. The list leaves out the state without moments, which lies at +3016. In the list, the states at 0 and +0.3 are metals."]}}